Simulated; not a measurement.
{"formula": "MnCo3C", "space_group": "Pm-3m", "property": "Bader charges", "method": {"name": "r²SCAN, with Bader's analysis of the density", "program": "our DFT code", "known_error": "In our tests on over 100 crystals, our DFT code's and VASP's mean charges of an element differed by 0.01 e in the median, and by about 0.3 e at most, in perchlorates, where our DFT code's match a calculation with all the electrons."}, "notes": ["A Bader charge is not an oxidation state: in a salt it's usually smaller, and in an alloy it also counts how the atoms share the space.", "Our own script averages the atoms' charges, and gives any maximum of the density on a bond between two like atoms of a non-metal or metalloid to those atoms.", "Electrons between the atoms, as in an electride, count as an atom's unless the density has a maximum there.", "The remaining notes are on the crystal's structure and ground state.", "r²SCAN puts the magnetic metals Cr, Fe and Co too low in energy beside many of their compounds, so one that has been made can seem unstable, most of all where that element is among its competing phases.", "A non-collinear magnetic order, of which none was calculated, may be lower.", "r²SCAN can give a metal moments that are too large, or that the real one lacks, and can choose the wrong order."], "structure": {"cell": {"a": 3.749}, "sites": [["Mn", "1a", 0, 0, 0], ["Co", "3c", 0, 0.5, 0.5], ["C", "1b", 0.5, 0.5, 0.5]], "relaxed_in": "r²SCAN", "starting_structure": "a calculated one from the Alexandria database"}, "values": {"mean_charges_e": {"Mn": 0.68, "Co": 0.18, "C": -1.21}, "mean_basin_volumes_Å3": {"Mn": 11.4, "Co": 11.1, "C": 8.1}}, "ground_state": {"method": "r²SCAN", "program": "our DFT code", "energy_above_hull_meV_per_atom": 116, "magnetic_order": "ferromagnetic"}, "run_times": {"this_property": ["Our DFT code, r²SCAN single point with Bader charges (5 atoms, 13×13×13 k-mesh, spin-polarised): 49 s on 4 vCPUs (Intel Xeon)."]}}